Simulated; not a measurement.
{"formula": "Sr4Ti5Si4O22", "space_group": "C2/m", "property": "band gap", "method": {"name": "HSE06, without phonons or spin–orbit coupling, but for the values that name the coupling", "program": "dft", "known_error": "In our tests on 25 oxides of early transition metals to which it gave 2 to 4 eV, HSE06 missed the measured gap, mostly an edge of absorption, by 0.4 eV on average, and was usually too wide."}, "notes": ["Coordinates of k are in the reciprocal axes of the conventional cell."], "structure": {"cell": {"a": 13.962, "b": 5.631, "c": 11.887, "beta": 114.35}, "sites": [["Sr", "4i", 0.265, 0, 0.233], ["Sr", "4i", 0.4538, 0, 0.7604], ["Ti", "2a", 0, 0, 0], ["Ti", "4h", 0, 0.2574, 0.5], ["Ti", "4i", 0.2265, 0, 0.4995], ["Si", "4i", 0.0943, 0, 0.7701], ["Si", "4i", 0.3427, 0, 0.9534], ["O", "4i", 0.0302, 0, 0.8563], ["O", "4i", 0.0951, 0, 0.5004], ["O", "4i", 0.2215, 0, 0.8449], ["O", "4i", 0.3534, 0, 0.0905], ["O", "4i", 0.4075, 0, 0.5006], ["O", "8j", 0.0635, 0.2348, 0.6819], ["O", "8j", 0.1055, 0.2604, 0.0814], ["O", "8j", 0.2083, 0.2499, 0.3819]], "relaxed_in": "r²SCAN", "starting_structure": "a measured one from the Crystallography Open Database"}, "values": {"band_gap_eV": 3.58, "gap_type": "direct", "valence_top_at": "zone-boundary point k = (0, 0, 0.5)", "conduction_bottom_at": "zone-boundary point k = (0, 0, 0.5)", "least_direct_gap_eV": 3.58, "band_gap_with_spin_orbit_eV": 3.58}, "ground_state": {"method": "r²SCAN", "program": "dft", "energy_above_hull_meV_per_atom": 0, "band_gap_eV": 2.42, "magnetic_order": "none"}, "notes_on_the_results": {"notes": ["Spin–orbit coupling doesn't change the gap in r²SCAN on this structure, and so is taken not to change HSE06's."]}, "run_times": {"this_property": ["HSE06 single point with band energies (35 atoms, 24 k-points, bands at 2 k-points): 58 s on 16 vCPUs (AMD EPYC).", "r²SCAN+SOC single point with band energies (35 atoms, 24 k-points, with a search for the band edges over many further k-points): 31 s on 16 vCPUs (AMD EPYC).", "Together these used 24 vCPU-minutes.", "Of these, the runs added for a study of the band edges with spin–orbit coupling (methods run: r²SCAN+SOC) used 8.3 vCPU-minutes.", "A calculation may also rest on runs that weren't added for it."]}}